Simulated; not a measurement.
{"formula": "Cs2WSCl5", "space_group": "I4mm", "property": "magnetic ground state among collinear orders", "method": {"name": "r²SCAN+U+rVV10 (U = 3 eV on W)", "program": "dft", "known_error": "On oxides and halides with a U in our tests, it told rightly whether a magnet has a net moment or is an antiferromagnet in 158 of 184, missed measured ordered moments by 0.3 μB on average, and gave an order to 10 of 11 that really have none. Its competing phases and elements may have used any of our builds. Put on one zero, their energies agreed within 0.13 meV per atom in nine of ten, but about one magnetic run in fifty ended in another state."}, "notes": ["The moments are spins alone, and a site's is that within a sphere whose radius is about 0.4 of its atom's shortest bond. That holds only a third to three quarters of a 4d or 5d ion's spin.", "The values with spin–orbit coupling rest on a further run, with no atom moved and the spins started along c. All the others leave it out.", "The magnetic orders were compared without spin–orbit coupling, which is strong on W, and can change which is lowest.", "A U can give moments to a compound with one d electron that really has none, as it does the metal SrVO₃, and VO₂, whose ions really pair."], "caution": "Some of these results are doubtful; see the notes after them.", "structure": {"cell": {"a": 7.298, "c": 9.919}, "sites": [["Cs", "4b", 0, 0.5, 0], ["W", "2a", 0, 0, 0.225], ["S", "2a", 0, 0, 0.0078], ["Cl", "2a", 0, 0, 0.4792], ["Cl", "8c", 0.2327, 0.2327, 0.2504]], "relaxed_in": "r²SCAN+U+rVV10 (U = 3 eV on W)", "starting_structure": "a calculated one from the Alexandria database"}, "values": {"magnetic_order": "antiferromagnetic", "kind_of_order_is_decided_in_this_method": true, "net_moment_μB_per_formula_unit": 0.0, "site_moments_μB": {"W": [0.66, -0.66], "S": [0.13, -0.13]}, "with_spin_orbit": {"sizes_of_spin_moments_μB": {"W": 0.65}}, "without_it_on_the_same_k_points": {"sizes_of_spin_moments_μB": {"W": 0.66}}, "list_of_orders": [{"order": "the ground state's order (spins opposed in half of the W–W pairs at 7.16 Å and all at 7.30 Å)", "energy_meV_per_magnetic_atom": -1.5}, {"order": "spins opposed in half of the W–W pairs at 7.16 Å and half at 7.30 Å", "energy_meV_per_magnetic_atom": -0.7}, {"order": "parallel spins", "energy_meV_per_magnetic_atom": 0}, {"order": "spins opposed in all of the W–W pairs at 7.16 Å and none at 7.30 Å", "energy_meV_per_magnetic_atom": 0.4}]}, "ground_state": {"method": "r²SCAN+U+rVV10", "program": "dft", "energy_above_hull_meV_per_atom": 39}, "notes_on_the_results": {"notes": ["By their coarse meshes of k-points, the list's energies can be several meV off.", "Spins are opposed in half of the W–W pairs at 7.16 Å and in all at 7.30 Å. The spins form alternating (110) layers, 5.2 Å apart. With its spins parallel, the net moment is 1.00 μB per formula unit, which counts the spin outside the spheres too. The spins lie 7.2 Å or more apart and hardly couple, so they would be paramagnetic at all but the lowest temperatures.", "This is the lowest state found from five collinear starts. The list's distances and energies, per W, are from rougher runs with fewer k-points, on the structure relaxed from parallel spins. With the full k-points, and relaxed only where that promised a gain, this state lies 1.5 meV per W below parallel spins. Relaxing this order promised next to no gain, so its structure is the one to which the parallel start relaxed. The list leaves out the state without moments, which lies at +847.", "The electrons with a U may settle in several states, and this is the lowest that a search found in this cell.", "The gap in r²SCAN+U+rVV10 may be too narrow, but a U on Mo or W can also open a gap in a crystal that is really a metal."]}}